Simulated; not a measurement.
{"reaction": "TiCl3(OEt) → TiHCl3 + MeCHO", "what": "β-Hydride elimination from OEt in trichloro(ethoxo)titanium, in the gas", "ligands": {"OEt": "ethoxo"}, "about": "Each species is calculated as one uncharged molecule in vacuum, in its lowest form found, whatever its form in a real solid, liquid or vapour. Molecules are chosen to fill series, and some have never been made.", "series": ["β-Hydride elimination from OEt in MCl3(OEt), in the gas", "β-Hydride elimination from X in TiCl3X, in the gas", "β-Hydride elimination from OEt in Ti(OEt)Z3, in the gas"], "method": {"program": "The DFT code, in Gaussian basis sets, with all electrons and scalar relativity (X2C).", "structures": "Shapes, conformers and spins were searched with the learned potential OrbMol-v2. The lowest few of each spin were then relaxed in PBE0-D3(BJ), which also gave the harmonic vibrations. That used x2c-TZVPPall on C and H, and the energies' basis on other atoms.", "energies": "Single points on those structures, each with a search for lower electronic states, in x2c-TZVPPall (quadruple zeta from K on) with added diffuse functions, and with no counterpoise correction. Open shells are unrestricted, and so is a singlet where that lowers it. Each species has the spin that is lowest in ωB97M-V, which is the main method. ωB97M(2) is a double hybrid.", "CCSD(T)": "On restricted Hartree–Fock orbitals, in x2c-TZVPPall, plus MP2's change on going to x2c-QZVPPall with added diffuse functions. Hf to Hg instead have cc-pwCVTZ-PP and cc-pwCVQZ-PP, with core potentials. The valence is correlated, with any shells just under it, and the rest is frozen. It isn't extrapolated to a complete basis.", "thermal_terms": "An ideal gas at 1 bar, of rigid rotors with PBE0-D3(BJ)'s unscaled harmonic vibrations. The entropy of modes under about 100 cm⁻¹ is damped by Grimme's formula. Only one conformer counts, so entropies and free energies of floppy molecules are rough. All the methods share these terms, and the spin–orbit shift.", "charges_and_bond_orders": "Intrinsic charges and spin populations come from the DFT code's own form of intrinsic atomic orbitals, and bond orders are Wiberg–Mayer indices in similar orbitals.", "spin_orbit_coupling": "Only degenerate radicals' first-order lowering is counted, from their PBE0 orbitals, or for a free atom from the DFT code's built-in PBE atom."}, "check_against_measurements": "This kind of step is unchecked, as the check had no such case. On 16 measured enthalpies of reductive elimination (of H2, CH4, SiH4 or a halogen, mostly from groups 13 and 14), ωB97M-V is off by a mean of 11 kJ/mol (3.7%), and passes the marks that were set beforehand.", "check_of_the_search": "Of 139 random reactions that were searched again, with 2.5 times the effort and other random starts, 0 of 263 species and 2 of 32 saddles came out over 4 kJ/mol lower. The largest fall in a barrier was 41 kJ/mol (13%). The reaction enthalpies moved by a mean of 0.1 kJ/mol (0.04%). That leaves out 1 whose repeat hadn't ended.", "products_less_reactants": {"enthalpy_at_298_K_kJ_per_mol": {"ωB97M-V": 244.3, "PBE0-D3(BJ)": 261.2, "r²SCAN-D4": 266.3, "ωB97M(2)": 261.2, "CCSD(T)": 258.8}, "agreement": "The 5 values agree on its sign. They span 22 kJ/mol, or 9% of ωB97M-V's.", "its_parts_kJ_per_mol": {"ωB97M-V electronic energy": 266.1, "spin–orbit shift": 0.0, "PBE0-D3(BJ) zero-point energy": -22.9, "heating to 298 K": 1.0}, "PBE0-D3(BJ)_entropy_at_298_K_J_per_mol_K": 163, "ωB97M-V_Gibbs_energy_at_1_bar_kJ_per_mol": {"298 K": 196, "500 K": 160, "700 K": 124}, "D3(BJ)_dispersion's_part_of_PBE0's_value_kJ_per_mol": 10.3}, "barrier": {"path": "One step, in the reactant's spin, in which a hydrogen moves from the ligand's β carbon to the centre, through a four-membered ring. No other mechanism was searched, and one may be faster.", "search": "It's the lowest found in 16 tries with the learned potential OrbMol-v2, refined in PBE0-D3(BJ). It was followed downhill to both sides in PBE0-D3(BJ) too.", "check_against_measurements": "This reaction counts as unchecked, as the check had too few cases like it. A check on 9 measured activation energies (of β-hydride elimination from alkyls of B, Al and Ga, and of the decay of SiH4, Si2H6 and GeH4) missed its marks, as only 5 gave a saddle in PBE0. With ωB97M-V added for such saddles, 9 of the same cases give one, and ωB97M-V is off by a mean of 10 kJ/mol (6.3%), and most on Si2H6, whose saddle lies under its products. Its changes between like molecules are 83% off, and too few are clear for a verdict.", "notes": ["In enthalpy the saddle lies below the separate products, so parting those takes more than this barrier."], "from_the_separate_reactants_to_the_saddle_without_tunnelling": {"enthalpy_at_298_K_kJ_per_mol": {"ωB97M-V": 220.5, "PBE0-D3(BJ)": 231.9, "r²SCAN-D4": 231.0, "ωB97M(2)": 233.6, "CCSD(T)": 231.5}, "agreement": "The 5 values agree on its sign. They span 13 kJ/mol, or 6% of ωB97M-V's.", "its_parts_kJ_per_mol": {"ωB97M-V electronic energy": 238.0, "spin–orbit shift": 0.0, "PBE0-D3(BJ) zero-point energy": -16.8, "heating to 298 K": -0.8}, "PBE0-D3(BJ)_entropy_at_298_K_J_per_mol_K": -4, "ωB97M-V_Gibbs_energy_at_1_bar_kJ_per_mol": {"298 K": 222, "500 K": 221, "700 K": 220}, "D3(BJ)_dispersion's_part_of_PBE0's_value_kJ_per_mol": -1.7}, "saddle_in_PBE0-D3(BJ)": {"imaginary_wavenumber_cm⁻¹": 131, "breaking": [{"bond": "C–H", "length_Å": 2.211, "order": 0.07}, {"bond": "Ti–O", "length_Å": 2.134, "order": 0.32}], "forming": [{"bond": "Ti–H", "length_Å": 1.697, "order": 0.76}], "moving_hydrogen's_intrinsic_charge_e": -0.24, "centre's_intrinsic_charge_e": 1.18, "atoms_Å": "Ti 0.000 0.000 0.000; Cl 0.369 -1.485 -1.568; Cl -1.877 0.905 -0.705; Cl 0.115 -1.241 1.815; C 2.432 2.836 1.353; C 1.173 2.431 0.699; O 0.339 1.705 1.237; H 3.263 2.636 0.671; H 2.411 3.920 1.503; H 2.575 2.320 2.299; H 0.954 2.880 -0.281; H 1.415 0.686 -0.637"}}, "rates": {"method": "Transition-state theory for this one path, with no tunnelling or recrossing. It's capped where the step or its reverse would outrun the collisions of hard spheres 5 Å across. It's the forward rate alone, in the high-pressure limit, so a small molecule at a reactor's pressure can be far slower, and a surface far faster. The rates aren't checked against measurements, and an error of 10 kJ/mol changes one 8-fold at 300 °C. The methods share their entropies, whose error can be tenfold too, and isn't in the spread.", "200 °C": {"log10_of_the_rate_per_s": {"ωB97M-V": -11.4, "PBE0-D3(BJ)": -12.7, "r²SCAN-D4": -12.6, "ωB97M(2)": -12.9, "CCSD(T)": -12.6}, "spread_across_methods_in_powers_of_ten": 1.5, "in_ωB97M-V": {"set_by": "the saddle", "ΔH_kJ_per_mol": 221, "log10_of_the_prefactor_of_exp(−ΔH/RT)_per_s": 12.9}}, "300 °C": {"log10_of_the_rate_per_s": {"ωB97M-V": -7.0, "PBE0-D3(BJ)": -8.1, "r²SCAN-D4": -8.0, "ωB97M(2)": -8.2, "CCSD(T)": -8.0}, "spread_across_methods_in_powers_of_ten": 1.2, "in_ωB97M-V": {"set_by": "the saddle", "ΔH_kJ_per_mol": 221, "log10_of_the_prefactor_of_exp(−ΔH/RT)_per_s": 13.1}}, "400 °C": {"log10_of_the_rate_per_s": {"ωB97M-V": -3.9, "PBE0-D3(BJ)": -4.8, "r²SCAN-D4": -4.8, "ωB97M(2)": -5.0, "CCSD(T)": -4.8}, "spread_across_methods_in_powers_of_ten": 1.0, "in_ωB97M-V": {"set_by": "the saddle", "ΔH_kJ_per_mol": 220, "log10_of_the_prefactor_of_exp(−ΔH/RT)_per_s": 13.2}}}, "species": [{"species": "TiCl3(OEt)", "name": "trichloro(ethoxo)titanium", "formula": "C2H5Cl3OTi", "spin": "singlet", "starts_relaxed": {"by the learned potential": 24, "by DFT, until clearly higher": 2}, "in_PBE0-D3(BJ)": {"bonds_to_the_centre": [{"ligand": "Cl", "count": 3, "distances_Å": {"Ti–Cl": 2.19}, "bond_order": 0.99, "relaxed_force_constant_N_per_m": 247, "ligand's_intrinsic_charge_e": -0.36}, {"ligand": "OEt", "count": 1, "distances_Å": {"Ti–O": 1.716}, "bond_order": 1.23, "relaxed_force_constant_N_per_m": 510, "ligand's_intrinsic_charge_e": -0.17}], "angles_degrees": {"Cl–Ti–Cl": [110, 111], "Cl–Ti–O": [108, 109]}, "centre's_charge_e": {"intrinsic": 1.26, "Bader": 2.14}, "dipole_moment_D": 3.96, "highest_filled_level_eV": -9.01, "orbital_gap_eV": 6.17, "zero_point_energy_kJ_per_mol": 196.3, "entropy_at_298_K_J_per_mol_K": 435, "strongest_harmonic_infrared_bands_[cm⁻¹,km/mol]": [[494, 324], [634, 52], [1190, 592], [3050, 32], [3144, 30]], "atoms_Å": "Ti 0.000 0.000 0.000; Cl 1.966 0.871 0.417; Cl -1.365 1.538 -0.752; Cl 0.165 -1.637 -1.446; C -2.702 -0.227 2.655; C -1.384 -0.959 2.614; O -0.655 -0.616 1.462; H -3.248 -0.505 3.558; H -2.546 0.852 2.663; H -3.314 -0.481 1.789; H -1.530 -2.043 2.598; H -0.763 -0.712 3.480"}}, {"species": "TiHCl3", "name": "trichlorohydridotitanium", "formula": "HCl3Ti", "spin": "singlet", "starts_relaxed": {"by the learned potential": 16, "by DFT, until clearly higher": 3}, "in_PBE0-D3(BJ)": {"bonds_to_the_centre": [{"ligand": "H", "count": 1, "distances_Å": {"Ti–H": 1.659}, "bond_order": 0.88, "relaxed_force_constant_N_per_m": 193, "ligand's_intrinsic_charge_e": -0.21}, {"ligand": "Cl", "count": 3, "distances_Å": {"Ti–Cl": 2.163}, "bond_order": 1.07, "relaxed_force_constant_N_per_m": 265, "ligand's_intrinsic_charge_e": -0.32}], "angles_degrees": {"Cl–Ti–Cl": [115, 116], "Cl–Ti–H": [103]}, "centre's_charge_e": {"intrinsic": 1.16, "Bader": 1.99}, "dipole_moment_D": 0.17, "highest_filled_level_eV": -9.65, "orbital_gap_eV": 6.21, "zero_point_energy_kJ_per_mol": 27.7, "entropy_at_298_K_J_per_mol_K": 336, "strongest_harmonic_infrared_bands_[cm⁻¹,km/mol]": [[114, 4], [404, 9], [452, 59], [573, 292], [1842, 123]], "atoms_Å": "Ti 0.000 0.000 0.000; H 0.394 -1.609 0.091; Cl 0.156 0.405 -2.119; Cl 1.512 0.925 1.239; Cl -2.007 0.037 0.805"}}, {"species": "MeCHO", "name": "acetaldehyde", "formula": "C2H4O", "smiles": "CC=O", "spin": "singlet"}], "run_times": ["search over shapes, conformers and spins, with the learned potential OrbMol-v2, 3 runs (5 to 12 atoms): 18 to 57 s each on 4 vCPUs (AMD EPYC).", "PBE0-D3(BJ) relaxations and vibrations, in the DFT code (12 atoms): 245 s on 8 vCPUs (AMD EPYC).", "single points in four functionals, with PBE0's charges and bond orders, in the DFT code, 2 runs (12 atoms): 97 to 118 s each on 8 vCPUs (AMD EPYC).", "PBE0-D3(BJ) relaxations and vibrations, in the DFT code, 2 runs (5 to 7 atoms): 23 to 128 s each on 4 vCPUs (AMD EPYC).", "single points in four functionals, with PBE0's charges and bond orders, in the DFT code, 2 runs (5 to 7 atoms): 18 to 40 s each on 4 vCPUs (AMD EPYC).", "CCSD(T) in a triple-zeta basis, and MP2 in a quadruple-zeta one, in the DFT code, 2 runs (12 atoms): 110 to 170 s each on 16 vCPUs (AMD EPYC).", "CCSD(T) in a triple-zeta basis, and MP2 in a quadruple-zeta one, in the DFT code (5 atoms): 16 s on 8 vCPUs (AMD EPYC).", "CCSD(T) in a triple-zeta basis, and MP2 in a quadruple-zeta one, in the DFT code (7 atoms): 10 s on 4 vCPUs (AMD EPYC).", "search for the saddle point, with the learned potential OrbMol-v2 (12 atoms): 224 s on 4 vCPUs (AMD EPYC).", "PBE0-D3(BJ) saddle search and vibrations, in the DFT code (12 atoms): 789 s on 8 vCPUs (AMD EPYC)."]}